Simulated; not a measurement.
{"formula": "Sr5Pt2Sn", "space_group": "I4/mcm", "property": "orbital make-up of the electronic states", "method": {"name": "r²SCAN, with Löwdin's projections of the states", "program": "our DFT code", "known_error": "In our tests on 61 crystals, our DFT code and VASP agreed within 0.05 eV on a centre and 1 point on a share nine times in ten, but another choice of orbitals often changes a share by 10 to 60% of itself, and typically moves a centre by 0.1 eV, or by 0.3 for an early metal's d and 0.7 for a metal's p."}, "notes": ["Our DFT code projects the states on free atoms' orbitals, made orthogonal by Löwdin's method, and our own script averages over energy, so counts and shares are approximate.", "A shell's centre is the mean energy of the middle 80% of its filled states, over all its element's atoms, and its marks are the means around their 10% and 90% points. Its count includes its share of the bonds, so a formally empty shell has one too.", "Energies are from the Fermi level, and states are counted down to −12 eV, or −17 for Sn 5s and Sn 5p. A shell may have gaps between its marks, so its centre is a mean and needn't be a level. Weight in a distant band can pull a mark far out, and the centre too.", "Densities of states are of both spins, and are converged to about 5%, except beside narrow peaks and in dips. Those at the Fermi level are averaged over about 0.1 eV, so beside a steep edge they take in its tail.", "The rest of the states lies in shells that aren't named, such as most elements' outer s, or in no orbital, as between the atoms. Most metals' empty p shells aren't projected on, so their neighbours' counts and shares take in part of that weight.", "The empty d shell of Sr is projected on for the shares, and not for the counts.", "The d shell of Sr is wide enough to take in part of the neighbours' states, so its weight at the Fermi level can be too high.", "These states are calculated without spin–orbit coupling, which would split Pt 5d and Sn 5p."], "values": {"filled_shells": {"Pt 5d": {"electrons_per_atom": 9.5, "centre_eV": -2.97, "lower_mark_eV": -3.6, "upper_mark_eV": -2.1}, "Sn 5s": {"electrons_per_atom": 1.8, "centre_eV": -7.07, "lower_mark_eV": -7.2, "upper_mark_eV": -5.2}, "Sn 5p": {"electrons_per_atom": 4.2, "centre_eV": -1.56, "lower_mark_eV": -2.4, "upper_mark_eV": -0.9}}, "states_at_the_fermi_level_per_eV_per_atom": 0.53, "mean_states_per_eV_per_atom_in_ranges_from_the_fermi_level": {"−1.5 to 0 eV": 0.4, "−0.3 to 0 eV": 0.38, "0 to 0.3 eV": 0.75, "0 to 1.5 eV": 0.83}, "shares_at_the_fermi_level_percent": {"Sr 4d": 55, "Sn 5p": 12, "Pt 5d": 6, "Sn 5s": 1, "the rest": 27}, "states_at_the_fermi_level_per_eV_per_atom_of_its_element": {"Sr 4d": 0.47, "Pt 5d": 0.12, "Sn 5s": 0.027, "Sn 5p": 0.49}}, "structure": {"cell": {"a": 8.253, "c": 15.346}, "sites": [["Sr", "4c", 0, 0, 0], ["Sr", "16l", 0.1725, 0.6725, 0.1343], ["Pt", "8h", 0.3807, 0.8807, 0], ["Sn", "4a", 0, 0, 0.25]], "relaxed_in": "r²SCAN", "starting_structure": "a calculated one from the Alexandria database"}, "ground_state": {"method": "r²SCAN", "program": "our DFT code", "energy_above_hull_meV_per_atom": 0, "magnetic_order": "none"}, "notes_on_the_results": {"notes": ["Within 1.5 eV of the Fermi level the density of states, per eV and atom and averaged over about 0.1 eV, is highest (1.31) at +1.10 eV. It stays above half of that from +0.48 to +1.43 eV. Within 1.5 eV of the Fermi level it is lowest (0.021) at −0.85 eV."]}, "run_times": {"this_property": ["Our DFT code, r²SCAN single point with density of states, 2 runs (16 atoms, 5×5×5 k-mesh, 9×9×9 k-mesh for the density of states): 38 to 41 s each on 16 vCPUs (AMD EPYC).", "Of these, the runs added for the analysis of the shells (methods run: r²SCAN) used 11 vCPU-minutes.", "Of these, the runs added for the analysis of the Fermi level (methods run: r²SCAN) used 10 vCPU-minutes.", "A calculation may also rest on runs that weren't added for it."]}}